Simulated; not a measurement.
{"fragment": "CHNC(CH3)NC", "formula": "C4H4N2", "face": "RuAl(110)", "about": "Part of a network of reactions for the thermal atomic layer deposition of RuAl on itself. The slab was cut from the crystal at rev-vdW-DF2's lattice (a = 2.993 Å), and is 6.3 Å thick, with its lowest 50% of atoms held and Al and Ru outermost. In rev-vdW-DF2 its surface energy is 42% above that of the lowest face that was tried, (100), at chemical potentials midway between those of the film's equilibria with its two neighbouring solids. In rev-vdW-DF2's tests of this slab with Cl, CO and an adatom, a finer k-mesh than the energies' moved an energy of adsorption by up to 0.007 eV (0.4%), a wider cell (where the site was the same) by 0.01 eV (0.6%), and more held layers by 0.05 eV (2.7%), where the percentages are of those energies' mean size. The clean slab has no moment in rev-vdW-DF2, but r²SCAN+rVV10 has a magnetic state that is 1 meV an atom lower, which isn't used.", "method": "Plane-wave PAW DFT. rev-vdW-DF2 made the structures and vibrations, from starts that learned potentials proposed, and r²SCAN+rVV10, optB88-vdW and RPBE are single points on those structures. optB88-vdW is close kin to rev-vdW-DF2, so their agreement shows little, and RPBE has no dispersion, so it binds large fragments too weakly. A star marks what is adsorbed. Each fragment is alone in its cell on a clean face, where a film that grows is crowded and rough. Energies are electronic, with no zero-point energy unless they say so. The slab is Al32Ru32, with its lowest 32 atoms held, in a cell of 1.01 nm² by 25 Å, with a dipole correction. Its k-mesh is 2×2 shifted for structures and 3×3 for energies, which are extrapolated from a Gaussian smearing of 0.2 eV. Each energy had a search for lower electronic states. rev-vdW-DF2's also tested for a magnet, and the other methods have spin only where it found one. Free molecules and solids were relaxed in rev-vdW-DF2 too, in cells and meshes of their own, and each method has one cutoff for them and the slab. Atoms count as bonded within 1.22 times the sum of their covalent radii plus 0.1 Å, and hollows of different stacking aren't told apart. Wavenumbers are with the slab held still, so by the reduced mass the stretch of a bond to one of its atoms is too low, by up to about half where that atom is much the lighter.", "search": "The learned potential PET-MAD relaxed 112 starts, which were made by docking it at random sites. It then tried 96 changes to the lowest. Another learned potential relaxed 144 more starts. DFT relaxed 4 of the proposed structures.", "known_errors": ["Against 9 binding energies of H, O and small molecules on Ru, Rh and Ir, derived from measurements, the mean absolute error was 0.33 eV (29% of the mean size) in rev-vdW-DF2, 0.49 (43%) in r²SCAN+rVV10, 0.33 (29%) in optB88-vdW and 0.29 (25%) in RPBE. In rev-vdW-DF2, all of them were too strong. RPBE's error is mostly that of NH₃ and two alkanes, which it binds too weakly or not at all. In rev-vdW-DF2, 7 differences between them of over 0.2 eV (0.61 on average) were 25% off, and 100% had the right sign. So rev-vdW-DF2 missed our pass mark (0.2 eV and 25%, with differences under 50% off and 85% right in sign). Trends between faces are barely tested. No measured case had a halogen, a precursor or a large ligand, or was on Mo or a compound.", "A random 75 early fragments were searched again, about three times as hard and from another seed. In rev-vdW-DF2 that found a state over 0.1 eV lower (3% of a mean formation energy) in 6 of them, by at most 0.8 eV. The larger ones among them had had about 50 to 65 starts on PET-MAD, where later ones have 112."], "first_starts_that_became_something_else_on_PET-MAD": {"CNC(CH3)NC* + H*": 24, "cyclo[C(CH3)NCCHN]*": 2}, "formation_energy_eV": {"reaction": "4 CH4(g) + 2 NH3(g) → CHNC(CH3)NC* + 9 H2(g)", "rev-vdW-DF2": 4.14, "r²SCAN+rVV10": 4.69, "optB88-vdW": 4.14, "RPBE": 6.02, "range": "1.88 eV, 40% of their mean size (0.55 eV without RPBE)", "signs": "agree"}, "in_rev-vdW-DF2": {"bonded": "C to 1 Al and 2 Ru; N to 1 Al; C to 2 Ru", "bonds_to_the_slab_Å": {"C1–Ru(s)": [1.98, 1.98], "C1–Al(s)": [2.29], "N8–Al(s)": [1.93], "C9–Ru(s)": [2.07, 2.07]}, "own_bonds_Å": {"C1–N2": 1.32, "N2–C3": 1.33, "C3–C4": 1.49, "C3–N8": 1.36, "N8–C9": 1.39}, "bader_charge_e": -1.36, "bader_charges_e": {"C1": -0.02, "N2": -1.18, "C3": 0.99, "C4": 0.03, "N8": -1.38, "C9": 0.05}, "work_function_eV": {"clean": 4.91, "with_it": 4.39}, "d_band_centre_of_the_bonded_atoms_when_clean_eV": -0.83, "largest_move_of_a_slab_atom_Å": 0.15, "poses_and_their_eV_above_it_on_the_structures_mesh": [["C to 1 Al and 2 Ru; N to 1 Al; C to 2 Ru", 0.0], ["C to 1 Al and 2 Ru; N to 1 Ru; C to 1 Ru", 0.25], ["C to 1 Ru; N to 1 Al and 1 Ru; C to 2 Ru", 0.36], ["C to 1 Al and 2 Ru (×2); N to 1 Al and 1 Ru", 0.38]], "structure_Å": "C1 0.00 0.00 1.32; N2 -0.39 0.26 2.55; C3 -1.46 1.02 2.79; C4 -1.92 1.32 4.17; H5 -1.95 2.41 4.34; H6 -1.24 0.86 4.90; H7 -2.94 0.93 4.34; N8 -2.11 1.49 1.69; C9 -3.23 2.29 1.52; H10 -3.74 2.65 2.43; Al(s) -1.48 1.05 -0.08; Ru(s) 1.13 1.02 0.06; Ru(s) -0.58 -1.40 0.06; Ru(s) -4.16 1.14 0.07; Ru(s) -2.46 3.55 0.07"}, "run_times": ["a search for a fragment's poses with the learned potential PET-MAD (74 atoms): 537 s on 16 vCPUs (AMD EPYC).", "relaxations with a learned potential, and not DFT (74 atoms): 22 s on one shared H100.", "rev-vdW-DF2 relaxation of a slab, 5 runs (64 to 74 atoms): 22 to 190 s each on 16 vCPUs (AMD EPYC, Intel Xeon).", "rev-vdW-DF2 single point on a slab, with a search for lower electronic states, 3 runs (64 to 74 atoms): 15 to 637 s each on 16 vCPUs (AMD EPYC, Intel Xeon).", "r²SCAN+rVV10 single point on a slab, with a search for lower electronic states, 2 runs (64 to 74 atoms): 104 to 202 s each on 16 vCPUs (AMD EPYC, Intel Xeon).", "optB88-vdW single point on a slab, with a search for lower electronic states, 2 runs (64 to 74 atoms): 29 to 90 s each on 16 vCPUs (AMD EPYC, Intel Xeon).", "RPBE single point on a slab, with a search for lower electronic states, 2 runs (64 to 74 atoms): 24 to 26 s each on 16 vCPUs (AMD EPYC).", "rev-vdW-DF2 force constants of an adsorbate by finite differences in the DFT code, 2 runs (74 atoms): 499 to 1,044 s each on 16 vCPUs (Intel Xeon)."]}